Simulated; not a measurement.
{"formula": "La(SeH)2Cl", "space_group": "P2_1/m", "property": "refractive index and optical absorption", "method": {"name": "r²SCAN by independent particles, moved to HSE06's gap, without excitons, local fields, phonons or spin–orbit coupling", "program": "dft", "known_error": "In our tests on 54 crystals with direct gaps over 1.2 eV, it missed the refractive index measured below the gap by 3% on average, while Abbe numbers were about a quarter too high, and absorption near the edge was often only half the measured."}, "notes": ["r²SCAN misplaces the f levels of La, so the transitions from or to them are unreliable.", "The onsets share the error of HSE06's gap. In our tests on 150 semiconductors to which it gave 1 to 4 eV, HSE06 missed the measured gap by 0.3 eV on average, and was up to about 1 eV too narrow in ionic ones.", "The remaining notes are on the crystal's structure and ground state.", "The gap in r²SCAN is typically 20 to 30% too narrow, by our tests."], "structure": {"cell": {"a": 7.954, "b": 4.524, "c": 8.013, "beta": 115.88}, "sites": [["La", "2e", 0.1592, 0.25, 0.3387], ["H", "2e", 0.2754, 0.25, 0.8877], ["H", "2e", 0.592, 0.25, 0.8718], ["Se", "2e", 0.1058, 0.25, 0.9169], ["Se", "2e", 0.5766, 0.25, 0.683], ["Cl", "2e", 0.8203, 0.25, 0.4086]], "relaxed_in": "r²SCAN", "starting_structure": "a calculated one, made by putting other elements into a structure from the Materials Project or the Crystallography Open Database and relaxing it with the learned potential PET-OMat"}, "values": {"refractive_index_at_long_wavelengths": 2.14, "electronic_permittivity": 4.59, "refractive_index_at_589_nm": 2.23, "refractive_index_at_589_nm_by_polarisation": {"at 28° from c": 2.2, "at 54° from a": 2.25, "along b": 2.25}, "birefringence_at_long_wavelengths": 0.026, "birefringence_at_589_nm": 0.047, "abbe_number": 17, "onset_of_direct_absorption_at_1_per_μm_eV": 3.46, "onset_above_band_gap_eV": 0.41, "onset_of_direct_absorption_at_10_per_μm_eV": 3.99, "direct_absorption_at_589_nm_per_μm": 0, "efficiency_of_an_ideal_solar_cell_0.5_μm_thick_by_direct_absorption_percent": 1.3}, "ground_state": {"method": "r²SCAN", "program": "dft", "energy_above_hull_meV_per_atom": 12, "magnetic_order": "none"}, "notes_on_the_results": {"notes": ["Every transition is moved up by 0.55 eV, which makes the least direct gap 3.06 eV, as in HSE06. That is also its band gap.", "The transition across r²SCAN's least direct gap, at Γ, is forbidden or nearly so: its Kane energy 2|p|²/m is under 0.01 eV. The first transition at that point whose mean Kane energy is 1 eV or more lies 1.10 eV higher.", "Direct absorption that is under 1 per μm, but can still matter in a thick piece, begins at the least direct gap of 3.06 eV.", "The polarisations' onsets lie close together: their spread, from where one reaches 1 per μm to where all do, is 0.07 eV.", "Up to 10 eV, the mean ε₂, smoothed by 0.1 eV, has peaks of 6.8 at 6.1 eV and 5.1 at 8.0 eV.", "Sunlight (AM1.5G) offers 1.6 mA/cm² above the band gap of 3.06 eV, of which a film 500 nm thick on a mirror, with no reflection at its front, absorbs 0.5. With only the radiative loss of a perfect absorber with that gap, a film's efficiency would be 1.3%."]}, "run_times": {"this_property": ["HSE06 single point with band energies (12 atoms, 45 k-points, bands at 8 k-points): 9 s on 16 vCPUs (AMD EPYC).", "r²SCAN single point with independent-particle optics (12 atoms, 64 k-points, 126 bands, k·p interpolation between the k-points): 1.8 min on 4 vCPUs (Intel Xeon).", "r²SCAN single point with independent-particle optics (12 atoms, 64 k-points, 1 k-point for the optics, 47 empty bands): 22 s on 4 vCPUs (Intel Xeon).", "Together these used 11 vCPU-minutes."]}}